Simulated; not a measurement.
{"formula": "In6I5Cl", "space_group": "C2/m", "property": "electric field gradients and quadrupole couplings", "method": {"name": "r²SCAN+rVV10", "program": "dft", "known_error": "In our tests on 74 crystals, 83 quadrupole couplings of various elements lay typically 10% from the measured ones, and within 25% four times in five, though small ones can be far off."}, "notes": ["The gradients are for atoms at rest. Vzz is the tensor's principal value of largest size. A coupling is the size of eQVzz/h, for the isotope's tabulated quadrupole moment Q (Stone, IAEA, INDC(NDS)-0833, 2021). A site's number counts its element's sites in the structure's order.", "Spin–orbit coupling is left out, which can move the gradients at and beside In and I. In our tests it moved some heavy elements' by next to nothing, and Bi's in Bi₂Se₃ by over half."], "caution": "Some of these results are doubtful; see the notes after them.", "structure": {"cell": {"a": 7.511, "b": 15.915, "c": 8.234, "beta": 116.08}, "sites": [["In", "4i", 0.3131, 0, 0.7757], ["In", "8j", 0.2084, 0.3402, 0.7169], ["I", "2a", 0, 0, 0], ["I", "4g", 0, 0.3034, 0], ["I", "4h", 0, 0.1376, 0.5], ["Cl", "2d", 0, 0.5, 0.5]], "relaxed_in": "r²SCAN+rVV10", "starting_structure": "a calculated one from the Alexandria database"}, "values": {"sites": {"In1": {"Vzz_1e21_V_per_m2": 4.25, "asymmetry": 0.81, "isotope": "115In", "quadrupole_coupling_size_MHz": 79.4, "highest_NQR_line_MHz": 12.5}, "In2": {"Vzz_1e21_V_per_m2": -2.89, "asymmetry": 0.98, "isotope": "115In", "quadrupole_coupling_size_MHz": 53.9, "highest_NQR_line_MHz": 8.24}, "I1": {"Vzz_1e21_V_per_m2": 5.54, "asymmetry": 0.72, "isotope": "127I", "quadrupole_coupling_size_MHz": 92.1, "highest_NQR_line_MHz": 25.5}, "I2": {"Vzz_1e21_V_per_m2": -10.2, "asymmetry": 0.02, "isotope": "127I", "quadrupole_coupling_size_MHz": 170, "highest_NQR_line_MHz": 51.0}, "I3": {"Vzz_1e21_V_per_m2": -3.83, "asymmetry": 0.31, "isotope": "127I", "quadrupole_coupling_size_MHz": 63.7, "highest_NQR_line_MHz": 18.8}, "Cl": {"Vzz_1e21_V_per_m2": -2.55, "asymmetry": 0.71, "Vzz_axis": "at 57° to its shortest bond (to In)", "isotope": "35Cl", "quadrupole_coupling_size_MHz": 5.04, "highest_NQR_line_MHz": 2.72}}}, "ground_state": {"method": "r²SCAN+rVV10", "program": "dft", "energy_above_hull_meV_per_atom": 61, "magnetic_order": "none"}, "notes_on_the_results": {"notes": ["By Löwdin's projections, Cl's p orbital along the axis of Vzz holds 1.85 electrons, and the two across it 1.78 each on average. These counts move charge from anions to cations, so they compare only between sites with like neighbours, and to about 0.03 electron. In our tests an imbalance of under 0.2 electron followed the gradient poorly.", "Where the asymmetry is near 1, Vzz's sign and axis say little.", "The remaining notes are on the crystal's structure and ground state.", "At its size, the gap in r²SCAN+rVV10 is typically 20 to 40% too narrow, by our tests, and can be under half the real one."]}, "run_times": {"this_property": ["r²SCAN+rVV10 single point with electric field gradients (12 atoms, 108 k-points): 24 s on 16 vCPUs (Intel Xeon).", "r²SCAN+rVV10 single point (12 atoms, 108 k-points): 28 s on 16 vCPUs (Intel Xeon).", "Together these used 14 vCPU-minutes."]}}